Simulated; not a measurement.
{"formula": "CrMn2Fe", "space_group": "P4/mmm", "property": "electric field gradients and quadrupole couplings", "method": {"name": "r²SCAN", "program": "dft", "known_error": "In our tests on 74 crystals, none a known magnet or with a U, 83 quadrupole couplings lay typically 10% from the measured ones, but small ones can be far off, and in four salts with nearly degenerate d orbitals Fe's Mössbauer splittings were mostly 1.6 to 3 times too large."}, "notes": ["The gradients are for atoms at rest. Vzz is the tensor's principal value of largest size. A coupling is the size of eQVzz/h, for the isotope's tabulated quadrupole moment Q (Stone, IAEA, INDC(NDS)-0833, 2021).", "The gradients are those of the magnetic state, whose order, uneven filling of the orbitals or slight distortion can give a site a gradient or an asymmetry that the structure's symmetry forbids. Where it makes a site's atoms differ, the largest is given. An NQR line leaves out the hyperfine field of that order, which would split it.", "The remaining notes are on the crystal's structure and ground state.", "r²SCAN puts the magnetic metals Cr, Fe and Co too low in energy beside many of their compounds, so one that has been made can seem unstable, most of all where that element is among its competing phases.", "r²SCAN can give a metal moments that are too large, or that the real one lacks, and can choose the wrong order.", "r²SCAN's large moments on Mn made several metals' volumes over 5% too large in our tests."], "caution": "Some of these results are doubtful; see the notes after them.", "values": {"sites": {"Cr": {"Vzz_1e21_V_per_m2": 3.33, "asymmetry": 0.0, "isotope": "53Cr", "quadrupole_coupling_size_MHz": 12.1, "highest_NQR_line_MHz": 6.04}, "Mn": {"Vzz_1e21_V_per_m2": -2.86, "asymmetry": 0.92, "Vzz_axis": "at right angles to c", "isotope": "55Mn", "quadrupole_coupling_size_MHz": 22.8, "highest_NQR_line_MHz": 6.12}, "Fe": {"Vzz_1e21_V_per_m2": 0.15, "asymmetry": 0.0}}}, "structure": {"cell": {"a": 4.098, "c": 2.966}, "sites": [["Cr", "1a", 0, 0, 0], ["Mn", "2e", 0, 0.5, 0.5], ["Fe", "1c", 0.5, 0.5, 0]], "relaxed_in": "r²SCAN", "starting_structure": "a calculated one from the Alexandria database"}, "ground_state": {"method": "r²SCAN", "program": "dft", "energy_above_hull_meV_per_atom": 52, "magnetic_order": "ferrimagnetic"}, "notes_on_the_results": {"notes": ["By Löwdin's projections, Mn's d orbitals hold 5.70 electrons, and dxy + dx²−y² − (dxz + dyz)/2 − dz² is −0.04, with z along the axis of Vzz. These counts move charge from anions to cations, so they compare only between sites with like neighbours, and to about 0.03 electron. A positive imbalance makes Vzz more positive, but uneven p orbitals, which aren't counted, often outweigh it.", "At Cr and Fe, a coarser mesh of k-points may change the gradient by up to a quarter, or by 0.04 × 10²¹ V/m² where it is small.", "Where the asymmetry is near 1, Vzz's sign and axis say little."]}, "run_times": {"this_property": ["r²SCAN single point with electric field gradients, 2 runs (4 atoms, spin-polarised): 38 s (7,448 k-points) and 96 s (19,494 k-points) on 16 vCPUs (AMD EPYC).", "r²SCAN single point (4 atoms, 4,312 k-points, spin-polarised): 87 s on 4 vCPUs (AMD EPYC).", "Together these used 42 vCPU-minutes."]}}